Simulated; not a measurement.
{"formula": "BiTaF8", "space_group": "P2_1/m", "property": "lattice thermal conductivity", "of": {"temperature_K": 300}, "method": {"name": "the phonons' Boltzmann equation with three-phonon, four-phonon and isotope scattering, and wave-like tunnelling between branches, on forces from r²SCAN+rVV10", "program": "The DFT code, phono3py 4.13 and FourPhonon 1.3, with our own scripts for the force constants", "known_error": "In our tests near 300 K, some in PBEsol, crystals that were too anharmonic for this method or had imaginary modes came out at 0.3 to 4 times the measured value."}, "notes": ["The crystal is taken as perfectly ordered, and any mixing of its elements on one kind of site, as in a solid solution, would usually lower the conductivity, and greatly if their masses differ widely.", "An element's sites are numbered in the order in which the structure lists them.", "Wavevectors q are in the reciprocal axes of the conventional cell.", "The vibrations are calculated without spin–orbit coupling, which can shift them with such heavy atoms.", "The remaining notes are on the crystal's structure and ground state.", "Without spin–orbit coupling, the gap in r²SCAN+rVV10 of a compound of Pb, Bi or Po can be far wider than the real one, as it is in PbTe and Bi₂Te₃.", "With spin–orbit coupling a gap in r²SCAN+rVV10 is usually too narrow, so it needn't be nearer the real one than the gap without."], "caution": "Some of these results are doubtful; see the notes after them.", "values": {"conductivity_W_per_m_K": null}, "structure": {"cell": {"a": 6.305, "b": 6.737, "c": 7.089, "beta": 104.58}, "sites": [["Bi", "2e", 0.0712, 0.25, 0.4247], ["Ta", "2e", 0.6896, 0.25, 0.8152], ["F", "2e", 0.4525, 0.25, 0.9244], ["F", "2e", 0.5016, 0.25, 0.5605], ["F", "2e", 0.8842, 0.25, 0.0727], ["F", "2e", 0.9575, 0.25, 0.7157], ["F", "4f", 0.196, 0.5338, 0.6097], ["F", "4f", 0.2777, 0.029, 0.2019]], "relaxed_in": "r²SCAN+rVV10", "starting_structure": "a guess, made by putting other elements into another crystal's structure, and relaxing or resizing it with learned potentials"}, "ground_state": {"method": "r²SCAN+rVV10", "program": "dft", "energy_above_hull_meV_per_atom": 10, "magnetic_order": "none"}, "notes_on_the_results": {"notes": ["The conductivity isn't settled, since at 300 K the calculated widths of its phonons are on average 16.2% of their frequencies, counting none as over 100%, and we trust this perturbation theory only up to 8%. Without four-phonon scattering, whose calculated rates are unsure once they are so high, the mean width would be 9.0%. The fitted force constants give no imaginary phonon.", "Much of the heat would pass by tunnelling between modes, which this method overestimates in a crystal of weakly bound layers, chains or molecules. The solution itself came to 0.66 W/(m K), as a mean over directions. That and the figures below may be far off, and count as no values. In our tests, crystals that were too anharmonic mostly came out at 0.4 to 0.9 times their measured conductivities, but CuI at 4 times. The force constants were fitted to the forces in 70 randomly displaced supercells, with Born charges found by perturbation theory with r²SCAN.", "By direction, the solution came to 0.50 W/(m K) along a, 0.81 along b and 0.65 along c, and its principal values are 0.50, 0.67 and 0.81. The lowest lies 7° from a. The lowest isn't settled, since much of it is tunnelling between modes, which this method overestimates across weakly bound layers or chains.", "The heat capacity is 2.40 MJ/(m³ K). In displacements as large as classical thermal motion's, the cubic forces are 18% of the harmonic ones. The strongest bonds set that figure, which says little of a loosely held atom. Over all the modes, most of which carry little heat, the phonons' widths are on average 16.2% of their frequencies, and would be 9.0% without four-phonon scattering. Four-phonon collisions make 30% of the scattering of those that carry the heat.", "Half of the heat is carried by phonons below 51 cm⁻¹, and nine tenths below 508, in a spectrum that reaches 726 and whose widest gap runs from 416 to 478. Half is carried by free paths of over 0.78 nm, in modes that hold 3.6% of the heat capacity. Half is carried by phonons that are faster than 1.4 km/s, and half by those that live longer than 0.44 ps. These medians follow whichever modes still carry the heat, so more scattering can raise them.", "By frequency, in steps of 100 cm⁻¹ from zero, the shares of the heat are 59, 8, 11, 9, 2 and 6%, with 5% above 600. By branch, counted from the lowest at each wavevector, the first 6 carry 15, 15, 15, 5, 1 and 1%, and the other 54 together 48%.", "These are the 8 modes with the largest shares of the heat on this mesh of 343 wavevectors, each with its number of equivalent wavevectors, its frequency, speed and lifetime, and their joint share: branch 3 at q = (1/7, 0, 0), ×2, 20 cm⁻¹, 3.0 km/s, 6.9 ps, 4.2%; branch 3 at q = (0, 0, 1/7), ×2, 23 cm⁻¹, 3.2 km/s, 3.5 ps, 2.2%; branch 1 at q = (1/7, 0, 0), ×2, 12 cm⁻¹, 2.2 km/s, 6.1 ps, 2.1%; branch 1 at q = (0, 1/7, 0), ×2, 9 cm⁻¹, 1.4 km/s, 16 ps, 1.9%; branch 1 at q = (0, 0, 1/7), ×2, 10 cm⁻¹, 1.4 km/s, 15 ps, 1.7%; branch 3 at q = (1/7, 0, −1/7), ×2, 26 cm⁻¹, 2.8 km/s, 2.7 ps, 1.4%; branch 2 at q = (1/7, 0, 0), ×2, 12 cm⁻¹, 1.4 km/s, 8.3 ps, 1.2%; branch 2 at q = (0, 1/7, 1/7), ×4, 19 cm⁻¹, 1.9 km/s, 2.1 ps, 0.8%. The modes nearest Γ also stand for the longer waves that the mesh misses, so their shares, and those of the lowest frequencies, depend on the mesh. The four-phonon rates are sampled at random, so the lifetime and share of a mode that is scattered mostly that way can be far off.", "It would be 26% higher without four-phonon scattering, the same with one isotope of each element, and 2% lower by relaxation times, which treat every collision as resisting the flow. Tunnelling between modes gives 63% of it, or 0.42 W/(m K), which is left out of the shares of the heat above. Our own correction for the longest sound waves, which phono3py's mesh samples poorly, gives 3% of the conductivity. In grains of 100 nm, whose walls scatter every phonon, it is 0.65 W/(m K), or 98% as much. That includes 0.42 W/(m K) of tunnelling, which was calculated again with the walls' scattering added to the modes' widths. Of the heat in those grains, tunnelling aside, half is carried below 59 cm⁻¹ and nine tenths below 509, and the lowest three branches carry 43%. Tunnelling isn't calculated again for the mean values without four-phonon scattering and with one isotope of each element, but is held at 0.42 W/(m K).", "By the fitted force constants, the lowest optical mode at Γ is 46 cm⁻¹, with 45% of its kinetic energy on Bi, 37% on Ta and 18% on F; and the lowest mode of the waves that double the cell, at q = (1/2, 0, 1/2), is 4 cm⁻¹, with 76% of its kinetic energy on F (26% on F6 and 18% on F3) and 21% on Ta. Under 40 cm⁻¹ the fit can be off by tens of cm⁻¹, and can hide a weak instability. A mode can be low because its atoms are heavy, so these shares needn't show which atom is held most loosely.", "At 300 K its phonons are strongly damped. Heat then also shifts their frequencies, which is left out, and can change the value by a third or more.", "In its harmonic spectrum, by frozen waves, a mode at Γ or on the zone's boundary is too soft, beside the calculation's noise, to be sure of its frequency or that it's real."]}, "run_times": {"this_property": ["Drawing of randomly displaced supercells: 2 s on 4 vCPUs (AMD EPYC).", "r²SCAN+rVV10 single point, 74 runs: from 6 s (60 atoms, 4 k-points) to 42 s (100 atoms, 4 k-points) on 16 vCPUs, summing to 17 min.", "r²SCAN DFPT permittivity and Born charges with their ground state (20 atoms, 36 k-points, further k-points of its own for the field's response): 15 s on 16 vCPUs (AMD EPYC).", "phono3py and FourPhonon, phonon Boltzmann transport with three-phonon scattering and randomly sampled four-phonon processes, after a fit of force constants to given forces (20 atoms, 343 three-phonon q-points): 6.2 min on 16 vCPUs (AMD EPYC).", "Together these used 6.2 vCPU-hours."]}}